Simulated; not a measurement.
{"formula": "Tb2Te4O11", "space_group": "C2/c", "property": "electric field gradients and quadrupole couplings", "method": {"name": "r²SCAN", "program": "our DFT code", "known_error": "In our tests on 74 crystals, 83 quadrupole couplings of various elements lay typically 10% from the measured ones, and within 25% four times in five, though small ones can be far off."}, "notes": ["The gradients are for atoms at rest. Vzz is the tensor's principal value of largest size. A coupling is the size of eQVzz/h, for the isotope's tabulated quadrupole moment Q (Stone, IAEA, INDC(NDS)-0833, 2021). A site's number counts its element's sites in the structure's order.", "Spin–orbit coupling is left out, which can move the gradients at and beside Te. In our tests it moved some heavy elements' by next to nothing, and Bi's in Bi₂Se₃ by over half.", "Any hyperfine field from the 4f moments of Tb is left out.", "The remaining notes are on the crystal's structure and ground state.", "Tb is calculated as trivalent, with its 4f electrons held in the core, so their moment and levels are left out. Its PAW file is pslibrary's, regenerated with an added f projector that was set by agreement with VASP.", "Tb's filled 4f level can really lie above the anions' bands, and narrow the gap greatly.", "The gap in r²SCAN is usually too narrow, unless a real 4f level lies inside it.", "The ground state's values with spin–orbit coupling are our DFT code's without it, plus the changes that VASP finds in r²SCAN, since our DFT code can't add it with our PAW files that hold 4f electrons in the core."], "caution": "Some of these results are doubtful; see the notes after them.", "structure": {"cell": {"a": 12.424, "b": 5.141, "c": 16.164, "beta": 105.66}, "sites": [["Tb", "8f", 0.1183, 0.2478, 0.0365], ["Te", "8f", 0.1208, 0.2213, 0.6987], ["Te", "8f", 0.1291, 0.2192, 0.3743], ["O", "4e", 0, 0.6516, 0.25], ["O", "8f", 0.0239, 0.0836, 0.5961], ["O", "8f", 0.0707, 0.3884, 0.4551], ["O", "8f", 0.1466, 0.4447, 0.1676], ["O", "8f", 0.2079, 0.0444, 0.9461], ["O", "8f", 0.2468, 0.0642, 0.6261]], "relaxed_in": "r²SCAN", "starting_structure": "a measured one from the Crystallography Open Database"}, "values": {"sites": {"Tb": {"Vzz_1e21_V_per_m2": null}, "Te1": {"Vzz_1e21_V_per_m2": -50.3, "asymmetry": 0.48}, "Te2": {"Vzz_1e21_V_per_m2": -46.7, "asymmetry": 0.15}, "O1": {"Vzz_1e21_V_per_m2": 10.9, "asymmetry": 0.31, "Vzz_axis": "at 19° to its shortest bond (to Te)", "isotope": "17O", "quadrupole_coupling_size_MHz": 6.78, "highest_NQR_line_MHz": 2.0}, "O2": {"Vzz_1e21_V_per_m2": 10.9, "asymmetry": 0.11, "Vzz_axis": "towards a neighbouring Te", "isotope": "17O", "quadrupole_coupling_size_MHz": 6.77, "highest_NQR_line_MHz": 2.03}, "O3": {"Vzz_1e21_V_per_m2": 11.9, "asymmetry": 0.19, "Vzz_axis": "towards a neighbouring Te", "isotope": "17O", "quadrupole_coupling_size_MHz": 7.37, "highest_NQR_line_MHz": 2.2}, "O4": {"Vzz_1e21_V_per_m2": 12.0, "asymmetry": 0.11, "Vzz_axis": "towards a neighbouring Te", "isotope": "17O", "quadrupole_coupling_size_MHz": 7.44, "highest_NQR_line_MHz": 2.23}, "O5": {"Vzz_1e21_V_per_m2": 11.2, "asymmetry": 0.21, "Vzz_axis": "towards a neighbouring Te", "isotope": "17O", "quadrupole_coupling_size_MHz": 6.95, "highest_NQR_line_MHz": 2.07}, "O6": {"Vzz_1e21_V_per_m2": 10.2, "asymmetry": 0.63, "Vzz_axis": "towards a neighbouring Te", "isotope": "17O", "quadrupole_coupling_size_MHz": 6.32, "highest_NQR_line_MHz": 1.78}}}, "ground_state": {"method": "r²SCAN", "program": "our DFT code", "energy_above_hull_meV_per_atom": 0, "magnetic_order_without_4f_moments": "none"}, "notes_on_the_results": {"notes": ["In 10²¹ V/m², Vzz comes out as +7.18 (asymmetry 0.95) at Tb. That isn't given as a value, since the 4f electrons are frozen as a round shell, which leaves out their own gradient.", "By Löwdin's projections, O3's p orbital along the axis of Vzz holds 1.46 electrons, and the two across it 1.78 each on average; O4's p orbital along the axis of Vzz holds 1.46 electrons, and the two across it 1.79 each on average; O5's p orbital along the axis of Vzz holds 1.47 electrons, and the two across it 1.78 each on average. These counts move charge from anions to cations, so they compare only between sites with like neighbours, and to about 0.03 electron. In our tests such counts followed large changes of a gradient, but not always those of about 10%.", "Where the asymmetry is near 1, Vzz's sign and axis say little."]}, "run_times": {"this_property": ["Our DFT code, r²SCAN single point with electric field gradients (34 atoms, 108 k-points): 20 s on 16 vCPUs (AMD EPYC).", "Our DFT code, r²SCAN single point (34 atoms, 108 k-points): 39 s on 16 vCPUs (AMD EPYC).", "Together these used 16 vCPU-minutes."]}}